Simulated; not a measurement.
{"formula": "Gd5Ru2O12", "space_group": "C2/m", "property": "effective masses", "method": {"name": "r²SCAN without spin–orbit coupling or phonons, as the bare bands' conductivity masses, averaged over each edge's carriers at 300 K", "program": "The DFT code and BoltzTraP2 26.3.1"}, "notes": ["A carrier's mass is the harmonic mean over directions.", "The distance to the next band is the least at one k-point, among the states within 0.1 eV of the edge.", "The masses are averaged over magnetic domains.", "Spin–orbit coupling on its heavy atoms can change the masses markedly.", "The moments are held in their order, which a real crystal may have lost at 300 K. Another order, even of nearly the same energy, can halve or double a heavy mass.", "Values are capped at 50 mₑ. A heavier mass is only rough, and the interpolation's noise can make it far too light.", "The remaining notes are on the crystal's structure and ground state.", "r²SCAN can choose the wrong magnetic order, or give one to a crystal that really has none."], "caution": "Some of these results are doubtful; see the notes after them.", "values": {"electron_mass_mₑ": 8.3, "electron_masses_by_direction_mₑ": {"at 4° from a": 4.0, "along b": 17, "at 4° from the normal to the ab plane": 19}, "electron_density_of_states_mass_mₑ": 7.5, "effective_density_of_conduction_states_at_300_K_per_cm3": 5.2e+20, "distance_to_the_next_conduction_band_of_its_spin_eV": 0.04, "hole_mass_mₑ": 3.8, "hole_masses_by_direction_mₑ": {"along c": 2.5, "along b": 2.6, "normal to the bc plane": "over 50"}, "hole_density_of_states_mass_mₑ": 6.3, "effective_density_of_valence_states_at_300_K_per_cm3": 3.9e+20, "distance_to_the_next_valence_band_of_its_spin_eV": 0.15}, "structure": {"cell": {"a": 12.471, "b": 5.847, "c": 7.428, "beta": 107.47}, "sites": [["Gd", "2a", 0, 0, 0], ["Gd", "4i", 0.304, 0, 0.1412], ["Gd", "4i", 0.3097, 0, 0.6697], ["Ru", "4h", 0, 0.2356, 0.5], ["O", "4i", 0.0003, 0, 0.6901], ["O", "4i", 0.4996, 0, 0.3228], ["O", "8j", 0.1538, 0.2507, 0.0756], ["O", "8j", 0.162, 0.2564, 0.5811]], "relaxed_in": "r²SCAN", "starting_structure": "a calculated one from the Open Quantum Materials Database"}, "ground_state": {"method": "r²SCAN", "program": "dft", "energy_above_hull_meV_per_atom": 0, "magnetic_order": "antiferromagnetic"}, "notes_on_the_results": {"notes": ["Holes: 2.48 mₑ along c, 2.58 along b and 510 normal to the bc plane, with a harmonic mean of 3.78. Their density-of-states mass, with all bands and valleys, is 6.27 mₑ. At the edge's own wavevector, the next band of its spin lies 0.26 eV lower. Among the states within 0.1 eV of the edge, that vertical distance falls to about 0.15 eV.", "The gap of these bands, 1.20 eV, is well under HSE06's, 2.11, so their edges may be other states than the real ones, or have other shapes.", "The magnetic cell is twice as large as the crystal's primitive cell. That folds the bands, so the next band can be the same one, brought from another wavevector.", "The remaining notes are on the crystal's structure and ground state.", "Without a U, the gap in r²SCAN of a compound with moments on an open d shell can be several times too narrow.", "The ground state leaves out spin–orbit coupling, which is strong on Ru, and can change or remove the moments, and with them the order and any gap."], "on_the_method": {"known_error": "We have no test on magnets or on bands as narrow as its electrons' and holes', whose masses depend strongly on the functional, and whose real carriers often hop as small polarons."}}, "run_times": {"this_property": ["r²SCAN single point with band energies, 9 runs (38 atoms, 120 k-points, spin-polarised): from 2.8 min (bands at 55 k-points) to 6.5 min (bands at 146 k-points) on 16 vCPUs, summing to 37 min.", "BoltzTraP2, band interpolation and Boltzmann transport (38 atoms, 20 bands, 397 irreducible k-points): 8 s on 4 vCPUs (AMD EPYC).", "Together these used 9.9 vCPU-hours."]}}